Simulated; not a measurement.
{"formula": "KCaBr3", "space_group": "Pnma", "property": "large polarons", "method": {"name": "r²SCAN+rVV10, by Fröhlich's model and Feynman's solution of it, from the band masses, the Born charges and the vibrations at Γ, with the response to a field in r²SCAN", "program": "dft", "known_error": "In our tests on six simple semiconductors and halides, the electrons' coupling lay within 20% of the value that follows from measurements in five (listed by Devreese, arXiv:cond-mat/0004497) and was half of it in CuCl (whose measured phonon we took from memory), and holes, edges of d or f bands and compounds of Pb, Bi or Po weren't tested."}, "notes": ["Spin–orbit coupling is left out. Where an edge is made of the levels of Br, other than s levels, it can change that carrier's mass severalfold, and the other values change with the mass.", "Masses are in electron masses, at the polar phonons' energy from each band edge, and α is the Fröhlich coupling. The model leaves out short-range forces, which can trap a carrier whatever its α.", "The remaining notes are on the crystal's structure and ground state.", "The gap of a halide in r²SCAN+rVV10 is typically 25 to 35% too narrow, by our tests."], "structure": {"cell": {"a": 8.004, "b": 10.889, "c": 7.442}, "sites": [["K", "4c", 0.086, 0.25, 0.4676], ["Ca", "4a", 0, 0, 0], ["Br", "4c", 0.4703, 0.25, 0.6145], ["Br", "8d", 0.1927, 0.5562, 0.6842]], "relaxed_in": "r²SCAN+rVV10", "starting_structure": "a calculated one from the Materials Cloud three-dimensional crystals database, as copied in the data set Massive Atomic Diversity"}, "values": {"electron_frohlich_coupling": 2.92, "electron_polaron_binding_meV": 68, "electron_polaron_mass_m_e": 0.66, "hole_frohlich_coupling": 6.37, "hole_polaron_binding_meV": null, "hole_polaron_mass_m_e": null, "mean_longitudinal_polar_phonon_meV": 22}, "ground_state": {"method": "r²SCAN+rVV10", "program": "dft", "energy_above_hull_meV_per_atom": 9, "magnetic_order": "none"}, "notes_on_the_results": {"notes": ["ε∞ is 2.88 and ε₀ is 6.54, and 1/ε∞ − 1/ε₀, as a mean over directions, is 0.194. The longitudinal polar modes that screen most lie between 11 and 31 meV.", "Electrons, at Γ: the conductivity mass is 0.36, and α uses ⟨√m⟩² = 0.35. Summed over the polar modes, α is 2.92, and with a mean phonon of 22 meV the length √(ħ/2mω) is 22.0 Å. The polaron is bound by 68.1 meV, and its mass is 0.66.", "Holes, at Γ: the conductivity mass is 1.7, and α uses ⟨√m⟩² = 1.7, over 2 bands. Summed over the polar modes, α is 6.37, and with a mean phonon of 23 meV the length √(ħ/2mω) is 9.9 Å. The polaron is bound by 163 meV, and its mass is 24. With the band's anisotropy, the coupling adds to the polaron's mass, to first order, as α = 8.42 would in a round band. The bands' mixing, which is left out, would make the polaron heavier. By direction and band, the masses run from about 0.45 to 4.7 or more, so one mass stands for them only roughly. The polaron's binding and mass count as no value, since so strongly coupled a carrier may well trap itself and hop, which a large polaron's model doesn't describe.", "Each band within 0.12 eV of an edge is calculated out to 0.4 Å⁻¹ from it, and interpolated smoothly between the calculated directions. The conductivity mass is from the carriers' mean squared speed in those bands, by Boltzmann's weights. Their kT is set to two fifths of the phonons' energy, so that a parabolic band's current would be carried at that energy.", "For the coupling and the range of masses, a band is taken as a parabola in each direction, which understates α and the polaron's mass where it flattens further out. Where it doesn't reach the phonons' energy, the parabola is fitted where it comes nearest to that, and is rough. In the coupling, a split-off band counts by its Boltzmann factor at 300 K, or is left out if it's over 0.04 eV away and flat in some direction. A polaron's mass is the conductivity mass times the factor that Feynman's whole solution gives for the ellipsoid that best fits its band.", "The remaining notes are on the crystal's structure and ground state.", "The crystal lies 9 meV per atom above another structure of this formula, one from the Materials Project in space group Cmcm."]}, "run_times": {"this_property": ["r²SCAN+rVV10 finite-difference Γ-point phonons with their ground state (20 atoms, 3×3×3 k-mesh): 1.7 min on 16 vCPUs (Intel Xeon).", "r²SCAN DFPT permittivity and Born charges with their ground state (20 atoms, 3×3×3 k-mesh, further k-points of its own for the field's response): 17 s on 16 vCPUs (AMD EPYC).", "r²SCAN+rVV10 single point with band energies, 2 runs (20 atoms, 3×3×3 k-mesh): 5 s (bands at 10 k-points) and 21 s (bands at 56 k-points) on 16 vCPUs.", "Together these used 38 vCPU-minutes."]}}